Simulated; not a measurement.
{"material": "amorphous SiO₂/largely crystalline HfO₂ with an oxide layer of 50% Dy and 50% La", "family": "dipole layers between amorphous silica and largely crystalline hafnia", "design": {"dopant": "La", "codopant": "Dy", "share": 50}, "added_cations_1e14_per_cm2": {"Dy": 3.63, "La": 3.63}, "method": "Learned potentials made this structure. NEP89 quenched the two films, and PET-MAD relaxed them, and then, with every mass set to 25 u, melted the middle of the stack at 5000 K, held it at 3200 K for 4.5 ps, cooled it to 1400 K in 9 ps and then to 100 K, and relaxed it. r²SCAN in our DFT code at 500 eV (PAW, Γ point, dipole correction) then relaxed it for up to 12 steps, towards 0.12 eV/Å. Atoms tagged 0 stayed where the potentials put them, and those tagged 2 moved as one body. The undoped stacks' and crystalline oxides' values were calculated beforehand in our DFT code, with the same PAW files. A threshold shift is the vacuum step of a blank, which is the same stack with a layer of HfO₂, less this stack's. The learned potential is poor for open 4f shells, so it melted Y in place of Dy, and only the DFT relaxation tells the two apart. There Dy is trivalent, with its 4f electrons held in the core, so their levels are left out of the gap.", "check_against_measurements": "This method missed its check: for six elements, differences between mean shifts were 0.32 V off, where 0.25 was allowed and predicting no change gives 0.44. That supports a large change's direction, and not its size. The other quantities are unchecked. Measured with Dy alone, in other stacks: about −0.25 V from a 1 nm cap, of which an unknown share reached the interface (Van Elshocht et al., Journal of Vacuum Science and Technology B 27, 209, 2009).", "limits": "There is no silicon channel, gate metal or fixed charge, and the layer was put at the interface by hand. The potentials have no explicit long-range electrostatics. PET-MAD's energies favour large dipoles more than r²SCAN's do, so it probably exaggerates differences between layers. The slab's free faces can set its gap. The melt's height is fixed by an assumed volume for each oxide, which the added thickness mostly repeats.", "note": "This is one small glass. Its step scatters from glass to glass by 0.6 to 1.2 V, depending on the layer, so only the mean of many is a prediction. A state's shares are as our DFT code divides it among the atoms, and another division would give other shares.", "caution": "Some of these results are doubtful; see the notes after them.", "zero_of_the_shifts": "The blank only adds HfO₂ to HfO₂, which should shift nothing, yet its vacuum step lies 0.26 ± 0.05 V from that of the stack with no layer, for an unknown cause. So the zero of these shifts is unsure by about that much, and those from the blank were mostly more negative than the measured ones.", "threshold_shift_of_all_cells_V": {"mean": -0.479, "standard_error": 0.073, "cells": 128, "mean_from_the_stack_with_no_layer": -0.215}, "r2SCAN": {"vacuum_step_hafnia_less_silica_eV": -0.863, "slab_gap_eV": 3.802, "highest_filled_state_shares": {"Si": 0.0, "O": 0.95, "Hf": 0.05, "Dy": 0.0, "La": 0.0}, "lowest_empty_state_shares": {"Si": 0.01, "O": 0.08, "Hf": 0.01, "Dy": 0.01, "La": 0.9}, "threshold_shift_V": -0.92, "largest_force_left_eV_per_angstrom": 0.72, "dopants": {"Dy": {"effective_coordination_number": 5.69, "oxygen_bond_angstrom": 2.257, "share_of_its_oxygens_on_Si": 0.43, "share_of_its_oxygens_on_Hf": 0.81}, "La": {"effective_coordination_number": 5.39, "oxygen_bond_angstrom": 2.408, "share_of_its_oxygens_on_Si": 0.64, "share_of_its_oxygens_on_Hf": 0.55}}, "Si_O_Si_bridges": 38, "oxygens_on_one_Si": 20, "O_O_bonds": 0}, "structure_from_the_learned_potentials": {"cell_angstrom": [10.5, 10.5, 30.0], "elements": "Si Si Si O O Si O Si O O O O O Si O Si O Si O O O Si O O Si O O O O O Si Si Si O Si Si O Si O O O O Si O Si O O O O O Si Si O O O Si Si O O O Si O O Si O O O O O O O O O O Hf O Hf Hf Hf O O Hf O O O O O O Hf Hf O Hf Hf O O Hf Hf O O Hf Hf Hf O O O Hf O Hf O Hf Hf O O O O O Hf O O Hf O O O O O O O O O O Hf O O O O O Hf O O Hf O O O Hf Dy O La Dy O La O O La O O Dy O La O Dy O O O O", "tags": "01111111100001010101110111110010001100111110011111000000000100001001011121112222112112211221212212122121211122121112112211112121121122212122222111111111111111111111", "positions_angstrom": [[6.223, 4.49, 6.825], [5.698, 4.372, 9.786], [8.152, 2.757, 10.852], [4.56, 1.908, 13.102], [9.234, 9.576, 12.232], [2.595, 5.144, 10.333], [1.242, 4.628, 9.584], [1.176, 8.744, 15.83], [2.393, 5.846, 18.762], [4.187, 0.811, 6.174], [7.568, 8.087, 6.276], [6.368, 3.982, 8.353], [7.666, 4.291, 6.077], [3.829, 8.464, 12.043], [9.73, 7.758, 7.757], [3.766, 0.874, 12.142], [4.166, 2.169, 8.368], [7.632, 3.672, 18.844], [9.373, 4.705, 8.011], [8.43, 2.644, 12.422], [4.19, 9.916, 12.814], [6.87, 8.136, 14.972], [4.89, 8.663, 6.629], [3.477, 7.351, 13.097], [7.747, 9.074, 12.069], [6.174, 5.816, 10.331], [7.535, 7.635, 11.299], [6.9, 10.096, 11.097], [3.679, 10.112, 8.468], [10.27, 10.38, 7.485], [7.435, 0.087, 9.631], [9.988, 9.17, 8.499], [6.169, 7.696, 7.085], [6.127, 0.39, 8.65], [6.262, 7.414, 10.266], [7.623, 2.325, 16.002], [9.416, 6.224, 5.728], [9.2, 7.764, 6.222], [9.402, 3.651, 10.282], [2.426, 4.804, 11.916], [6.021, 2.203, 15.77], [0.434, 7.342, 11.148], [1.574, 7.998, 10.246], [8.571, 9.499, 9.176], [10.389, 3.931, 9.024], [4.995, 8.114, 10.971], [8.201, 1.478, 9.876], [6.61, 3.436, 10.812], [2.622, 6.744, 9.873], [2.606, 9.188, 16.479], [9.216, 4.729, 6.381], [3.746, 9.859, 6.848], [6.428, 7.874, 8.708], [5.076, 3.48, 6.219], [2.205, 9.547, 6.307], [0.645, 10.102, 6.152], [0.906, 2.618, 6.482], [0.977, 9.071, 9.119], [0.717, 1.18, 5.68], [4.062, 4.45, 9.878], [3.995, 2.358, 6.748], [5.842, 6.102, 6.787], [2.51, 2.918, 6.356], [4.596, 0.791, 9.131], [4.365, 0.959, 10.668], [0.59, 2.769, 8.102], [10.373, 3.712, 5.805], [2.207, 1.277, 12.298], [10.183, 8.895, 5.456], [3.906, 4.247, 16.963], [0.655, 4.446, 17.082], [7.961, 2.964, 17.439], [9.763, 4.805, 22.721], [8.148, 0.569, 20.974], [2.357, 5.636, 16.539], [5.449, 8.75, 15.499], [1.014, 0.67, 23.014], [6.263, 8.579, 24.111], [2.759, 3.332, 24.114], [6.263, 10.053, 22.722], [4.514, 6.374, 20.576], [9.686, 7.57, 20.33], [6.263, 2.08, 22.529], [1.24, 0.892, 20.814], [8.445, 8.535, 19.0], [4.511, 2.036, 24.486], [1.013, 2.041, 24.486], [4.425, 1.039, 20.839], [4.63, 5.343, 18.575], [9.763, 3.334, 24.114], [2.764, 10.055, 22.728], [0.501, 4.854, 19.125], [6.26, 3.331, 24.113], [9.141, 3.961, 19.415], [1.013, 7.289, 24.487], [9.766, 8.583, 24.115], [8.612, 10.18, 17.489], [2.763, 2.083, 22.528], [9.898, 0.747, 18.543], [4.513, 0.669, 23.013], [4.511, 5.917, 23.007], [4.056, 2.194, 17.144], [6.266, 7.329, 22.524], [5.827, 9.32, 20.296], [8.009, 2.036, 24.485], [2.888, 2.325, 20.423], [9.827, 6.45, 18.652], [2.526, 7.291, 20.353], [8.014, 7.286, 24.48], [1.012, 5.922, 23.011], [6.262, 7.527, 20.396], [1.009, 4.483, 24.54], [6.895, 2.723, 19.851], [1.153, 3.418, 20.262], [8.403, 0.919, 15.802], [4.511, 4.477, 24.535], [4.429, 8.683, 17.366], [3.347, 8.575, 19.091], [9.769, 2.085, 22.53], [2.764, 8.581, 24.113], [3.947, 6.749, 16.912], [8.362, 3.5, 15.075], [1.15, 7.106, 15.836], [6.732, 4.996, 18.471], [8.011, 4.478, 24.536], [7.987, 6.514, 20.853], [9.765, 10.055, 22.727], [0.944, 8.571, 20.253], [5.891, 7.345, 18.359], [6.262, 4.802, 22.721], [6.374, 0.764, 20.147], [9.794, 5.345, 13.837], [4.514, 7.284, 24.48], [2.762, 7.332, 22.527], [9.774, 7.335, 22.528], [0.05, 9.355, 16.819], [8.012, 5.917, 23.009], [0.829, 6.1, 20.828], [2.76, 4.805, 22.725], [8.013, 0.667, 23.014], [4.515, 9.726, 24.538], [8.012, 9.727, 24.539], [1.015, 9.731, 24.544], [10.405, 4.029, 15.175], [9.807, 1.947, 20.341], [2.519, 8.966, 11.194], [0.066, 0.527, 13.213], [2.696, 3.152, 13.533], [4.165, 3.683, 19.534], [7.706, 4.829, 13.245], [7.058, 8.965, 13.56], [3.265, 1.876, 15.427], [1.225, 6.782, 13.192], [6.982, 0.371, 18.298], [2.652, 1.736, 18.459], [4.962, 0.416, 14.854], [0.989, 9.181, 14.284], [1.498, 10.21, 18.64], [7.054, 6.532, 14.853], [7.94, 6.85, 17.579], [7.922, 8.552, 16.178], [4.621, 0.229, 17.103], [0.638, 2.533, 14.246], [1.901, 4.816, 14.758]]}, "structure_after_r2SCAN": {"cell_angstrom": [10.5, 10.5, 30.0], "elements": "Si Si Si O O Si O Si O O O O O Si O Si O Si O O O Si O O Si O O O O O Si Si Si O Si Si O Si O O O O Si O Si O O O O O Si Si O O O Si Si O O O Si O O Si O O O O O O O O O O Hf O Hf Hf Hf O O Hf O O O O O O Hf Hf O Hf Hf O O Hf Hf O O Hf Hf Hf O O O Hf O Hf O Hf Hf O O O O O Hf O O Hf O O O O O O O O O O Hf O O O O O Hf O O Hf O O O Hf Dy O La Dy O La O O La O O Dy O La O Dy O O O O", "tags": "01111111100001010101110111110010001100111110011111000000000100001001011121112222112112211221212212122121211122121112112211112121121122212122222111111111111111111111", "positions_angstrom": [[6.223, 4.49, 6.825], [5.764, 4.412, 9.818], [8.209, 2.696, 10.773], [4.44, 2.105, 12.998], [9.318, 9.622, 12.206], [2.618, 5.2, 10.291], [1.275, 4.609, 9.564], [1.334, 9.213, 15.731], [2.306, 6.424, 18.633], [4.187, 0.811, 6.174], [7.568, 8.087, 6.276], [6.368, 3.982, 8.353], [7.666, 4.291, 6.077], [3.856, 8.596, 12.075], [9.73, 7.758, 7.757], [3.627, 1.044, 12.094], [4.166, 2.169, 8.368], [7.601, 4.183, 18.296], [9.373, 4.705, 8.011], [8.58, 2.154, 12.204], [4.082, 10.097, 12.782], [6.97, 8.654, 14.861], [4.89, 8.663, 6.629], [3.642, 7.506, 13.191], [7.81, 9.304, 12.001], [6.227, 5.882, 10.407], [7.484, 7.784, 11.364], [6.976, 10.28, 11.003], [3.679, 10.112, 8.468], [10.27, 10.38, 7.485], [7.491, 0.181, 9.522], [9.988, 9.17, 8.499], [6.169, 7.696, 7.085], [6.127, 0.39, 8.65], [6.24, 7.497, 10.281], [7.779, 2.781, 15.583], [9.416, 6.224, 5.728], [9.2, 7.764, 6.222], [9.437, 3.691, 10.317], [2.475, 4.979, 11.882], [6.19, 2.508, 15.556], [0.41, 7.26, 11.064], [1.554, 7.958, 10.206], [8.571, 9.499, 9.176], [10.389, 3.931, 9.024], [4.979, 8.263, 10.929], [8.219, 1.605, 9.57], [6.724, 3.494, 10.823], [2.622, 6.77, 9.736], [2.801, 9.761, 16.217], [9.216, 4.729, 6.381], [3.746, 9.859, 6.848], [6.428, 7.874, 8.708], [5.076, 3.48, 6.219], [2.205, 9.547, 6.307], [0.645, 10.102, 6.152], [0.906, 2.618, 6.482], [0.977, 9.071, 9.119], [0.717, 1.18, 5.68], [4.126, 4.52, 9.876], [3.995, 2.358, 6.748], [5.842, 6.102, 6.787], [2.51, 2.918, 6.356], [4.596, 0.791, 9.131], [4.282, 0.995, 10.646], [0.59, 2.769, 8.102], [10.373, 3.712, 5.805], [2.089, 1.501, 12.246], [10.183, 8.895, 5.456], [4.039, 4.746, 17.005], [0.62, 4.966, 17.012], [8.28, 3.683, 16.889], [9.773, 5.638, 22.575], [8.05, 1.545, 20.777], [2.424, 6.036, 16.474], [5.57, 9.206, 15.472], [1.024, 1.503, 22.868], [6.273, 9.411, 23.965], [2.769, 4.165, 23.967], [6.273, 10.885, 22.576], [4.542, 7.183, 20.497], [9.743, 8.278, 20.19], [6.272, 2.913, 22.382], [1.314, 1.583, 20.677], [8.539, 9.214, 18.833], [4.521, 2.868, 24.34], [1.023, 2.873, 24.34], [4.501, 1.814, 20.712], [4.759, 5.954, 18.485], [9.773, 4.167, 23.967], [2.774, 10.888, 22.581], [0.448, 5.486, 18.982], [6.27, 4.163, 23.967], [8.932, 4.394, 19.226], [1.023, 8.121, 24.341], [9.776, 9.416, 23.969], [8.83, 10.762, 17.284], [2.773, 2.915, 22.382], [10.07, 1.388, 18.337], [4.523, 1.501, 22.867], [4.52, 6.75, 22.86], [4.406, 2.731, 17.058], [6.276, 8.161, 22.378], [5.814, 10.077, 19.982], [8.019, 2.868, 24.338], [2.957, 3.104, 20.301], [9.781, 7.051, 18.575], [2.522, 7.9, 20.185], [8.024, 8.118, 24.334], [1.022, 6.754, 22.864], [6.266, 8.293, 20.303], [1.019, 5.315, 24.394], [6.311, 3.27, 18.718], [1.119, 4.062, 20.083], [8.685, 1.427, 15.517], [4.521, 5.309, 24.388], [4.497, 9.18, 17.278], [3.345, 9.158, 18.922], [9.779, 2.917, 22.383], [2.774, 9.414, 23.967], [3.982, 7.232, 16.886], [8.339, 3.887, 14.49], [1.342, 7.58, 15.812], [6.82, 5.602, 18.041], [8.021, 5.311, 24.389], [7.987, 7.284, 20.714], [9.775, 10.888, 22.58], [1.004, 9.255, 20.086], [5.958, 7.922, 18.297], [6.272, 5.635, 22.575], [6.364, 1.468, 19.826], [9.863, 5.857, 13.841], [4.524, 8.116, 24.334], [2.772, 8.165, 22.38], [9.784, 8.167, 22.381], [0.261, 9.869, 16.751], [8.022, 6.75, 22.862], [0.799, 6.793, 20.701], [2.77, 5.637, 22.578], [8.023, 1.5, 22.867], [4.525, 10.558, 24.392], [8.021, 10.56, 24.393], [1.025, 10.563, 24.397], [10.374, 4.433, 15.127], [9.91, 2.555, 20.163], [2.449, 8.863, 11.271], [-0.164, 0.89, 13.22], [2.623, 3.417, 13.48], [4.11, 4.639, 19.768], [7.845, 5.606, 12.969], [7.041, 9.456, 13.442], [3.43, 2.424, 15.407], [1.296, 7.176, 13.174], [7.236, 0.981, 18.07], [2.965, 2.411, 18.394], [4.866, 0.79, 14.765], [1.015, 9.534, 14.187], [1.692, 10.914, 18.486], [7.134, 7.059, 14.644], [7.999, 7.481, 17.489], [8.09, 9.073, 15.984], [4.719, 0.725, 17.104], [0.597, 2.917, 14.228], [1.886, 5.16, 14.74]]}, "notes_on_the_results": {"known_limit": "Where our DFT code holds a lanthanide's 4f shell in the core, it uses pslibrary's PAW files with an added f projector. That projector was set by agreement with VASP, so a repeat in VASP isn't wholly independent. "}, "run_times": ["melt and quench of 2 cells with the learned potential PET-MAD, 64 runs (164 atoms): 2,774 to 5,912 s each on 4 vCPUs (AMD EPYC, Intel Xeon).", "r²SCAN relaxation in our DFT code, 128 runs (164 atoms): 111 to 2,070 s each on 16 vCPUs (AMD EPYC, Intel Xeon).", "HSE06 single point in our DFT code, 4 runs (164 atoms): 469 to 1,177 s each on 16 vCPUs (AMD EPYC, Intel Xeon)."]}